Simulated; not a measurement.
{"step": "Mo(NH2)Cl2* → Mo(HCl)(NH)Cl*", "face": "β-Mo₂N(001)", "about": "Part of a network of reactions for the thermal atomic layer deposition of Mo2N on itself. The slab was cut from the crystal at rev-vdW-DF2's lattice (a = 4.244, c = 7.987 Å), and is 10.3 Å thick, with its lowest 67% of atoms held and Mo and N outermost. In rev-vdW-DF2 it had the lowest surface energy of 12 endings with the film's own formula, of 8 low-index faces that aren't polar, each in its smallest cell. In rev-vdW-DF2's tests of this slab with Cl, CO and an adatom, a finer k-mesh than the energies' moved an energy of adsorption by up to 0.03 eV (1.3%), a wider cell (where the site was the same) by 0.01 eV (0.4%), and more held layers by 0.01 eV (0.6%), where the percentages are of those energies' mean size. In rev-vdW-DF2 3.5% of the bulk crystal's phonon modes are imaginary, down to 125i cm⁻¹, so it may distort, though this slab didn't. By that functional's static energies this ending would take up more N wherever the film is stable, so a lone fragment here binds to a face that would probably be partly covered. Vibrations are taken on a rigid slab, so by the reduced mass the stretch of a bond to one of its N, other than H's, can be a quarter or more too low. The film is taken to be this form of the crystal, though it may grow in another, or be amorphous.", "method": "Plane-wave PAW DFT in our DFT code. rev-vdW-DF2 made the structures and vibrations, from starts that learned potentials proposed, and r²SCAN+rVV10, optB88-vdW and RPBE are single points on those structures. optB88-vdW is close kin to rev-vdW-DF2, so their agreement shows little, and RPBE has no dispersion, so it binds large fragments too weakly. A star marks what is adsorbed. Each fragment is alone in its cell on a clean face, where a film that grows is crowded and rough. Energies are electronic, with no zero-point energy unless they say so. The slab is Mo72N36, with its lowest 72 atoms held, in a cell of 1.08 nm² by 27.5 Å, with a dipole correction. Its k-mesh is 2×2 shifted for structures and 3×3 shifted for energies, which are extrapolated from a Gaussian smearing of 0.2 eV. Each energy had a search for lower electronic states. rev-vdW-DF2's also tested for a magnet, and the other methods have spin only where it found one. Wavenumbers are with the slab held still, so by the reduced mass the stretch of a bond to one of its atoms is too low, by up to about half where that atom is much the lighter. Reactants and products are each at their lowest found, and apart, from runs that aren't among those timed here. Atoms count as bonded within 1.22 times the sum of their covalent radii plus 0.1 Å, and hollows of different stacking aren't told apart.", "search": "The learned potential PET-MAD began 18 scans and 40 guesses with the bonds half made, and refined the lowest, which it also tried at 24 other places. Another learned potential climbed from 32 copies of the lowest tops. DFT tried 2 of the lowest paths, and a lower one may exist. Moves between sites and conformers are taken to be faster than the step. One calculator jumped between all these structures, which is the likely cause of any warning on its trajectory's energy.", "known_errors": ["Against 15 barriers of small molecules on Ru, Rh, Ir and NiAl, derived from measurements (three are those of functionals that match molecular beams, one of them RPBE), the mean absolute error was 0.41 eV (46% of the mean size) in rev-vdW-DF2, 0.50 (55%) in r²SCAN+rVV10, 0.35 (39%) in optB88-vdW and 0.16 (18%) in RPBE. On average rev-vdW-DF2 put the 7 from the gas 0.56 eV (77%) too low, the 5 splittings on the surface 0.29 eV (31%) too low and the 3 recombinations 0.28 eV (22%) too high. In rev-vdW-DF2, 29 differences between them of over 0.2 eV (0.87 on average) were 58% off, and 86% had the right sign. So rev-vdW-DF2 missed our pass mark (0.2 eV and 25%, with differences under 50% off and 85% right in sign). RPBE met it. Trends between faces are barely tested. No measured case had a halogen, a precursor or a large ligand, or was on Mo or a silicide.", "In all 26 whole reactions that were checked against tabulated enthalpies (of metal halides, carbonyls and RuO₄), all four methods put the way from the gaseous precursor to the film too far uphill, by a mean 1.6 to 1.9 eV a molecule (47% to 57% of the mean size). Their spread doesn't show this error, and how it's shared among the steps is unknown.", "A random 162 steps were searched again on PET-MAD alone, about three times as hard and from another seed. In rev-vdW-DF2 its top was over 0.1 eV lower (about 14% of a typical barrier) in 24, and that much higher in 11. Only 10 of the lower ones were converged saddles that lead to the products, and those were at most 0.5 eV lower.", "As a test of the program alone, VASP made r²SCAN+rVV10 single points on the same structures for 1099 steps of smaller fragments without spin. Its barriers differed from our DFT code's by a mean 0.004 eV (0.6% of their mean size), and by at most 0.03."], "outcome": "On the lowest proposed path DFT couldn't converge this step's saddle, so the barrier is only an estimate, which may be too high or too low. The top is no stationary point: DFT relaxed it with its reacting coordinates held where PET-MAD's path was highest, and with springs on any other bond within the adsorbate that was about to part. ", "reaction_energy_eV": {"rev-vdW-DF2": 1.73, "r²SCAN+rVV10": 1.9, "optB88-vdW": 1.82, "RPBE": 1.54, "range": "0.36 eV, 21% of their mean size (0.17 eV without RPBE)", "signs": "agree"}, "in_rev-vdW-DF2": {"apart": {"Mo(NH2)Cl2*": "Mo to 4 Mo; Cl to 1 Mo (×2); N to 1 Mo", "Mo(HCl)(NH)Cl*": "Mo to 4 Mo; Cl to 1 Mo; N to 1 Mo"}, "at_the_top": {"bonds_to_the_slab_Å": {"Mo1–N(s)": [2.1], "Mo1–Mo(s)": [2.25, 2.6, 3.31], "Cl2–Mo(s)": [2.57], "N4–Mo(s)": [2.09, 2.28]}, "own_bonds_Å": {"Mo1–Cl2": 2.52, "Mo1–Cl3": 2.62, "Mo1–N4": 2.12, "Cl3–H5": 1.3, "N4–H6": 1.03}, "bader_charge_e": -0.6, "bader_charges_e": {"Mo1": 0.93, "Cl2": -0.64, "Cl3": -0.28, "N4": -1.24, "H5": 0.29, "H6": 0.33}, "work_function_eV": {"clean": 4.15, "with_it": 3.93}, "d_band_centre_of_the_bonded_atoms_when_clean_eV": -0.3, "largest_move_of_a_slab_atom_Å": 0.28, "wavenumbers_cm-1": "297i 27 49 82 123 149 179 179 230 254 265 288 431 519 655 836 2671 3272", "structure_Å": "Mo1 0.00 0.00 1.52; Cl2 -1.05 -2.15 2.33; Cl3 -1.16 1.27 3.50; N4 1.28 1.69 1.38; H5 -1.20 2.39 2.85; H6 1.94 1.79 2.16; Mo(s) -1.18 0.50 -0.34; N(s) 0.63 -1.30 0.01; Mo(s) -1.10 -2.61 -0.20; Mo(s) 1.92 0.46 -0.18; Mo(s) 1.85 3.21 -0.22"}}, "run_times": ["a search for a fragment's poses with the learned potential PET-MAD (114 atoms): 891 s on 16 vCPUs (Intel Xeon).", "a search for a step's saddles with the learned potential PET-MAD (114 atoms): 1,999 s on 16 vCPUs (Intel Xeon).", "rev-vdW-DF2 search for a saddle and its ends in our DFT code, with the learned potential PET-MAD choosing the steps, 2 runs (114 atoms): 408 to 2,580 s each on 16 vCPUs (AMD EPYC, Intel Xeon).", "rev-vdW-DF2 relaxation of a slab in our DFT code (108 atoms): 56 s on 16 vCPUs (AMD EPYC).", "rev-vdW-DF2 single point on a slab in our DFT code, with a search for lower electronic states, 3 runs (108 to 114 atoms): 31 to 1,487 s each on 16 vCPUs (AMD EPYC, Intel Xeon).", "r²SCAN+rVV10 single point on a slab in our DFT code, with a search for lower electronic states, 2 runs (108 to 114 atoms): 227 to 238 s each on 16 vCPUs (AMD EPYC).", "optB88-vdW single point on a slab in our DFT code, with a search for lower electronic states, 2 runs (108 to 114 atoms): 95 to 139 s each on 16 vCPUs (Intel Xeon).", "RPBE single point on a slab in our DFT code, with a search for lower electronic states, 2 runs (108 to 114 atoms): 82 to 122 s each on 16 vCPUs (AMD EPYC, Intel Xeon).", "searches for saddles and their ends with a learned potential, and not DFT (114 atoms): 28 s on one shared H100.", "rev-vdW-DF2 force constants of an adsorbate by finite differences in our DFT code (114 atoms): 664 s on 16 vCPUs (AMD EPYC)."]}